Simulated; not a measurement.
{"formula": "Fe2P2O7·2H2O", "space_group": "P2_1/c", "property": "band gap", "method": {"name": "HSE06, without phonons or spin–orbit coupling", "program": "dft", "known_error": "In our tests on 44 magnetic insulators of 3d metals, HSE06 missed the measured gap, mostly an edge of absorption, by 0.7 eV on average, and was usually too wide."}, "notes": ["Whether the gap is direct is judged in the zone of the magnetic cell, which is twice as large as the crystal's primitive cell and folds its bands.", "Excitations within a partly filled d shell can absorb light far below this gap.", "The remaining notes are on the crystal's structure and ground state.", "r²SCAN+U can choose the wrong magnetic order, or give one to a crystal that really has none."], "values": {"band_gap_eV": 4.08, "gap_type": "direct", "least_direct_gap_eV": 4.08, "sizes_of_the_largest_moments_within_atomic_spheres_μB": {"Fe": 3.48}}, "structure": {"cell": {"a": 6.461, "b": 14.2, "c": 9.271, "beta": 127.66}, "sites": [["Fe", "4e", 0.1864, 0.1107, 0.4209], ["Fe", "4e", 0.2875, 0.7458, 0.8418], ["H", "4e", 0.0158, 0.5503, 0.6825], ["H", "4e", 0.1617, 0.0243, 0.7639], ["H", "4e", 0.3506, 0.601, 0.5222], ["H", "4e", 0.4578, 0.1723, 0.8254], ["P", "4e", 0.1551, 0.1875, 0.0814], ["P", "4e", 0.3827, 0.5848, 0.1449], ["O", "4e", 0.047, 0.5032, 0.2873], ["O", "4e", 0.0665, 0.2018, 0.1996], ["O", "4e", 0.064, 0.6623, 0.6146], ["O", "4e", 0.1913, 0.6433, 0.1516], ["O", "4e", 0.3309, 0.2311, 0.6063], ["O", "4e", 0.3353, 0.0944, 0.1582], ["O", "4e", 0.3202, 0.019, 0.6267], ["O", "4e", 0.4224, 0.6239, 0.0101], ["O", "4e", 0.4742, 0.6507, 0.5527]], "relaxed_in": "r²SCAN+U (U = 2.5 eV on Fe)", "starting_structure": "a measured one from the Crystallography Open Database"}, "ground_state": {"method": "r²SCAN+U", "program": "dft", "energy_above_hull_meV_per_atom": 0, "band_gap_eV": 3.43, "magnetic_order": "antiferromagnetic"}, "run_times": {"this_property": ["HSE06 single point (136 atoms, 4 k-points, spin-polarised): 2.6 min on 32 vCPUs (AMD EPYC)."]}}